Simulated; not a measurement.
{"formula": "CaIn2O4", "space_group": "Fd-3m", "property": "point defect", "of": {"defect": "Li on Ca's site"}, "method": {"name": "HSE06 supercell at one k-point, with the atoms held where r²SCAN left them after a search in PBEsol, and corrected for its size", "program": "VASP 6.6.1, with our DFT code for the band gap and the permittivities, and pydefect 0.10.1 for the correction", "known_error": "Only two deep acceptors' levels were checked, which were 0.06 and 0.13 eV deeper than measured; it binds localised holes less deeply than our study in r²SCAN, by up to 2 eV in the widest gaps."}, "notes": ["This Li has no valence electron left to give once the defect's charge is −1, so at +1 the further holes are on the host's atoms. Only the nearest neighbours are listed, so longer bonds may be left out.", "The remaining notes are on the crystal's structure and ground state.", "The gap in r²SCAN is typically 20 to 30% too narrow, by our tests."], "caution": "Some of these results are doubtful; see the notes after them.", "values": {"host_band_gap_eV": 3.56, "stable_charges": [1, 0, -1], "further_charges_may_be_stable": true, "transition_levels": [{"charges": "+1/0", "above_valence_band_eV": 0.47, "below_conduction_band_eV": 3.09}, {"charges": "0/-1", "above_valence_band_eV": 0.77, "below_conduction_band_eV": 2.79}]}, "structure": {"origin_choice": 2, "cell": {"a": 9.28}, "sites": [["Ca", "8a", 0.125, 0.125, 0.125], ["In", "16d", 0.5, 0.5, 0.5], ["O", "32e", 0.264, 0.264, 0.264]], "relaxed_in": "r²SCAN", "starting_structure": "a calculated one from the Materials Project"}, "ground_state": {"method": "r²SCAN", "program": "our DFT code", "energy_above_hull_meV_per_atom": 16, "magnetic_order": "none"}, "notes_on_the_results": {"notes": ["Charges from +3 to −1 were calculated, in a supercell of 84 atoms whose images lie 11.4 Å apart. There, at one mean-value k-point, away from Γ, VASP relaxed 16 defect structures with PBEsol, and then, with r²SCAN, the best at each charge that the defect held. A relaxation stops, often at its first step in the second functional, once it is predicted to gain under 4 meV more in the first or 8 meV in the second, and that gain is counted. One that runs out of steps may have up to 50 meV left. The size correction (after Kumagai and Oba) uses a static permittivity of 9.3.", "VASP then ran HSE06 on three of the defect's structures and on the perfect cell, with the atoms held. Those are the states that were stable in r²SCAN or might become so, and the hybrid hasn't tested any other charge. The valence-band top is the perfect cell's highest level, moved by r²SCAN's step from its k-point to the true top, and the gap of 3.6 eV is HSE06's by our DFT code.", "As the Fermi level rises through the gap, the defect's charge goes from +1 to 0, then −1. (+1/0) lies 0.47 eV above the valence-band top and 3.09 eV below the conduction-band bottom. (0/−1) lies 0.77 eV above the valence-band top and 2.79 eV below the conduction-band bottom.", "Counting from the valence-band top, the study from r²SCAN's energies, in the same gap, has (0/−1) at 1.13 eV. That study's energy at a charge of 0 isn't plain r²SCAN's, whose self-interaction tends to spread a carrier. The trapped hole's energy is taken from its orbital, as calculated in the same structure without that carrier.", "At a charge of −1, it has 4 O at 2.16 to 2.19 Å, where Ca had 4 O at 2.23 Å. At a charge of 0, with one unpaired electron and 76% of the atoms' spin on one O, it has 3 O at 2.04 Å, where Ca had 4 O at 2.23 Å (of which 1 O is now 2.81 Å away), and lies 0.5 Å off the site. At a charge of +1, it has 4 O at 2.02 to 2.23 Å, where Ca had 4 O at 2.23 Å, and lies 0.3 Å off the site, and 2 O atoms have moved 1.0 Å off their sites, and two O have formed a bond of 1.54 Å.", "With self-interaction taken out, the study in r²SCAN traps a hole 1.13 eV from the valence-band top, at a charge of 0. Methods can differ by half an eV or more on such a carrier, even on one structure.", "No starting structure put a second hole into the first one's distortion, so a state with two may lie lower than any here, which would deepen its level or add one.", "In the study in r²SCAN, the last hole at a charge of +1 is bound hardly more deeply, if at all, than one that traps itself in the perfect crystal, which gains 0.28 eV with its self-interaction avoided. So it may belong or pass to the host, and that charge may not be stable. HSE06 often makes so wide a gap too narrow, by a few tenths of an eV or, in the widest, by over 2 eV, so levels may lie further from one edge or both than is given, and one just inside the true gap may be missed.", "The remaining notes are on the crystal's structure and ground state.", "The crystal lies 16 meV per atom above another structure of this formula, one built by analogy with a form of SrIn₂O₄, in space group Pnma."]}, "run_times": {"this_property": ["Our DFT code, r²SCAN single point (14 atoms, 4×4×4 k-mesh): 6 s on 4 vCPUs (Intel Xeon).", "Our DFT code, HSE06 single point with band energies (14 atoms, 4×4×4 k-mesh, bands at 1 k-point): 21 s on 16 vCPUs (Intel Xeon).", "Our DFT code, r²SCAN single point with band energies (14 atoms, 5×5×5 k-mesh, bands at 4 k-points): 4 s on 4 vCPUs (Intel Xeon 6975P-C).", "Our DFT code, r²SCAN DFPT Γ-point phonons, permittivity and Born charges with their ground state (14 atoms, 4×4×4 k-mesh, further k-points of its own for the field's response): 55 s on 4 vCPUs (Intel Xeon 6975P-C).", "pydefect, finite-size charge corrections, 22 runs: 2 to 4 s each on 4 vCPUs (AMD EPYC), summing to 69 s.", "Its runs, timed or not, include those on the perfect crystal, and the semilocal search for the defect's structures."]}}